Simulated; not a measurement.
{"material": "amorphous SiO₂/largely crystalline HfO₂ with an oxide layer of 75% Rb and 25% U", "family": "dipole layers between amorphous silica and largely crystalline hafnia", "design": {"dopant": "Rb", "codopant": "U", "share": 25}, "added_cations_1e14_per_cm2": {"Rb": 5.44, "U": 1.81}, "method": "Learned potentials made this structure. NEP89 quenched the two films, and PET-MAD relaxed them, and then, with every mass set to 25 u, melted the middle of the stack at 5000 K, held it at 3200 K for 4.5 ps, cooled it to 1400 K in 9 ps and then to 100 K, and relaxed it. r²SCAN at 500 eV (PAW, Γ point, dipole correction) then relaxed it for up to 12 steps, towards 0.12 eV/Å. Atoms tagged 0 stayed where the potentials put them, and those tagged 2 moved as one body. The undoped stacks' and crystalline oxides' values were calculated beforehand in the DFT code, with the same PAW files. A threshold shift is the vacuum step of a blank, which is the same stack with a layer of HfO₂, less this stack's.", "check_against_measurements": "This method missed its check: for six elements, differences between mean shifts were 0.32 V off, where 0.25 was allowed and predicting no change gives 0.44. That supports a large change's direction, and not its size. The other quantities are unchecked. No measured shift was compared for Rb. No measured shift was compared for U.", "limits": "There is no silicon channel, gate metal or fixed charge, and the layer was put at the interface by hand. The potentials have no explicit long-range electrostatics. PET-MAD's energies favour large dipoles more than r²SCAN's do, so it probably exaggerates differences between layers. The slab's free faces can set its gap. The melt's height is fixed by an assumed volume for each oxide, which the added thickness mostly repeats.", "note": "This is one small glass. Its step scatters from glass to glass by 0.6 to 1.2 V, depending on the layer, so only the mean of many is a prediction. A state's shares are as the DFT code divides it among the atoms, and another division would give other shares.", "zero_of_the_shifts": "The blank only adds HfO₂ to HfO₂, which should shift nothing, yet its vacuum step lies 0.26 ± 0.05 V from that of the stack with no layer, for an unknown cause. So the zero of these shifts is unsure by about that much, and those from the blank were mostly more negative than the measured ones.", "threshold_shift_of_all_cells_V": {"mean": -1.321, "standard_error": 0.109, "cells": 113, "mean_from_the_stack_with_no_layer": -1.048}, "r2SCAN": {"vacuum_step_hafnia_less_silica_eV": -1.77, "slab_gap_eV": 0.482, "highest_filled_state_shares": {"O": 0.94, "Si": 0.04, "Hf": 0.0, "Rb": 0.01, "U": 0.0}, "lowest_empty_state_shares": {"O": 0.11, "Si": 0.0, "Hf": 0.01, "Rb": 0.0, "U": 0.89}, "threshold_shift_V": -0.125, "largest_force_left_eV_per_angstrom": 0.053, "dopants": {"Rb": {"effective_coordination_number": 6.11, "oxygen_bond_angstrom": 2.912, "share_of_its_oxygens_on_Si": 0.81, "share_of_its_oxygens_on_Hf": 0.19}, "U": {"effective_coordination_number": 3.53, "oxygen_bond_angstrom": 1.957, "share_of_its_oxygens_on_Si": 0.44, "share_of_its_oxygens_on_Hf": 0.33}}, "Si_O_Si_bridges": 41, "oxygens_on_one_Si": 14, "O_O_bonds": 0}, "structure_from_the_learned_potentials": {"cell_angstrom": [10.5, 10.5, 30.0], "elements": "O O O O Si Si O Si Si Si Si O O Si O O O O Si O O O Si O O O Si Si O Si Si Si Si O O O O Si O O O Si O Si O O O O Si O O O O O O Si Si O Si O O O O O Si O O O O Si O O Hf O O O O O O O O O O O O O O Hf O Hf O Hf O O Hf O O O O O Hf Hf O Hf O O O O O Hf O Hf Hf Hf O Hf O Hf O Hf O O O O O O Hf Hf Hf O Hf O O O Hf Hf Hf O O O O Hf Hf O O O O O O Rb Rb Rb O U O Rb Rb O U O Rb", "tags": "11100110101111110100100100100100010101110111101110000011010011101010010111211112112221122211221212112121222222211222121212121112221211212112111211111111111111111", "positions_angstrom": [[1.575, 3.181, 10.614], [9.633, 4.763, 15.098], [5.713, 8.154, 15.814], [1.158, 9.436, 7.416], [10.282, 9.322, 8.223], [7.556, 4.074, 11.943], [2.222, 1.677, 12.813], [3.871, 9.848, 6.731], [1.611, 1.747, 11.382], [7.702, 5.45, 6.682], [3.705, 0.244, 9.606], [4.607, 7.054, 11.073], [1.301, 5.867, 11.033], [9.998, 5.282, 13.668], [6.147, 9.771, 13.084], [10.355, 0.024, 16.523], [6.388, 6.367, 6.483], [10.317, 9.313, 12.552], [8.786, 3.986, 9.075], [4.925, 8.612, 6.561], [10.251, 4.592, 9.326], [4.45, 1.598, 9.052], [5.206, 7.167, 7.244], [8.287, 10.477, 11.45], [5.641, 7.363, 8.809], [8.546, 9.056, 5.643], [5.28, 8.198, 10.176], [4.771, 2.083, 7.539], [7.656, 3.997, 5.948], [1.228, 4.619, 10.007], [1.164, 9.407, 5.805], [3.706, 4.853, 8.139], [9.131, 0.048, 6.046], [4.696, 4.865, 9.46], [3.899, 6.18, 7.203], [8.054, 3.596, 10.425], [9.299, 10.493, 7.675], [9.116, 0.362, 17.388], [6.739, 8.729, 10.544], [3.544, 4.881, 11.951], [9.624, 7.906, 7.762], [9.881, 10.251, 11.27], [2.532, 6.986, 13.304], [4.397, 1.369, 17.429], [4.447, 9.588, 10.479], [0.422, 7.996, 5.396], [2.395, 0.691, 10.371], [7.069, 2.979, 12.926], [4.784, 5.417, 11.024], [3.931, 3.467, 7.307], [6.352, 2.299, 7.407], [4.395, 0.877, 6.496], [0.125, 0.099, 5.339], [2.744, 9.601, 5.546], [6.275, 5.1, 11.567], [9.314, 8.323, 13.448], [9.46, 7.758, 6.126], [8.041, 8.054, 12.482], [7.792, 2.586, 6.753], [8.871, 6.288, 5.906], [8.871, 4.952, 12.478], [1.024, 4.76, 13.257], [10.096, 6.945, 13.658], [8.246, 1.367, 5.763], [7.209, 9.361, 11.96], [8.867, 2.793, 7.964], [0.07, 1.185, 11.282], [2.251, 5.004, 8.838], [7.91, 5.144, 8.288], [2.145, 5.726, 12.485], [3.472, 9.816, 8.318], [10.284, 9.443, 9.845], [2.098, 2.718, 19.124], [8.569, 9.358, 21.074], [1.544, 9.483, 24.658], [3.0, 2.217, 17.375], [9.309, 10.492, 19.015], [8.578, 1.908, 17.553], [5.805, 5.899, 20.577], [6.787, 5.985, 24.661], [3.346, 9.488, 20.979], [3.517, 4.548, 18.905], [1.859, 7.732, 22.841], [9.602, 9.488, 24.608], [9.598, 5.992, 24.616], [8.36, 4.365, 19.017], [2.521, 6.289, 17.118], [5.639, 0.735, 24.23], [4.389, 4.242, 22.648], [8.231, 5.988, 23.139], [5.861, 9.439, 20.872], [4.761, 7.766, 20.542], [4.389, 0.735, 22.643], [7.115, 4.237, 22.845], [7.386, 6.155, 19.29], [7.114, 0.736, 22.845], [3.223, 6.05, 20.999], [4.345, 5.995, 24.606], [8.51, 6.001, 21.03], [0.613, 2.629, 20.716], [5.643, 4.236, 24.233], [5.0, 0.783, 20.585], [7.113, 7.737, 22.848], [4.567, 4.292, 20.603], [1.862, 0.735, 22.841], [9.641, 0.736, 22.655], [9.601, 2.486, 24.61], [6.788, 9.487, 24.661], [1.86, 4.239, 22.836], [2.977, 9.484, 23.125], [4.346, 9.488, 24.598], [10.183, 0.819, 20.612], [2.151, 9.503, 19.401], [0.396, 0.734, 24.236], [9.64, 4.239, 22.656], [5.639, 7.736, 24.234], [0.52, 5.996, 20.72], [0.397, 4.235, 24.237], [0.876, 4.332, 18.88], [0.394, 7.734, 24.239], [6.167, 7.831, 18.972], [1.543, 5.981, 24.659], [6.738, 0.728, 19.518], [1.544, 2.488, 24.652], [6.198, 5.504, 17.697], [3.31, 2.508, 20.814], [7.294, 2.557, 18.931], [2.98, 5.986, 23.128], [8.229, 9.487, 23.137], [4.346, 2.487, 24.597], [9.861, 4.238, 20.477], [6.788, 2.486, 24.657], [5.623, 2.407, 17.779], [0.989, 7.86, 19.018], [8.231, 2.486, 23.136], [10.022, 7.794, 20.582], [2.978, 2.488, 23.123], [5.846, 2.788, 20.522], [8.738, 7.637, 19.001], [9.642, 7.733, 22.655], [8.609, 2.408, 20.798], [2.009, 6.065, 19.285], [7.451, 9.377, 19.37], [4.388, 7.735, 22.645], [4.043, 0.403, 18.823], [1.33, 0.817, 19.177], [4.771, 0.412, 16.196], [0.697, 9.507, 20.88], [7.303, 0.876, 15.045], [4.485, 2.763, 13.731], [3.059, 9.495, 13.217], [0.58, 2.255, 14.997], [4.644, 5.179, 15.52], [6.597, 9.76, 15.328], [7.735, 9.865, 17.304], [9.004, 6.88, 10.325], [10.309, 7.378, 16.442], [3.526, 7.73, 18.95], [4.449, 6.207, 17.028], [8.615, 8.914, 14.768], [7.305, 3.701, 15.524]]}, "structure_after_r2SCAN": {"cell_angstrom": [10.5, 10.5, 30.0], "elements": "O O O O Si Si O Si Si Si Si O O Si O O O O Si O O O Si O O O Si Si O Si Si Si Si O O O O Si O O O Si O Si O O O O Si O O O O O O Si Si O Si O O O O O Si O O O O Si O O Hf O O O O O O O O O O O O O O Hf O Hf O Hf O O Hf O O O O O Hf Hf O Hf O O O O O Hf O Hf Hf Hf O Hf O Hf O Hf O O O O O O Hf Hf Hf O Hf O O O Hf Hf Hf O O O O Hf Hf O O O O O O Rb Rb Rb O U O Rb Rb O U O Rb", "tags": "11100110101111110100100100100100010101110111101110000011010011101010010111211112112221122211221212112121222222211222121212121112221211212112111211111111111111111", "positions_angstrom": [[1.609, 3.066, 10.549], [9.872, 4.592, 15.1], [6.612, 7.997, 16.192], [1.158, 9.436, 7.416], [10.282, 9.322, 8.223], [7.545, 4.011, 11.931], [2.448, 1.648, 12.785], [3.871, 9.848, 6.731], [1.737, 1.672, 11.397], [7.702, 5.45, 6.682], [3.778, 0.214, 9.599], [4.538, 7.003, 11.041], [1.387, 5.756, 11.079], [10.148, 5.03, 13.626], [6.525, 9.612, 13.446], [11.401, -0.208, 16.489], [6.388, 6.367, 6.483], [10.594, 9.099, 12.481], [8.786, 3.986, 9.075], [4.925, 8.612, 6.561], [10.263, 4.555, 9.37], [4.45, 1.598, 9.052], [5.206, 7.167, 7.244], [8.44, 10.242, 11.561], [5.641, 7.363, 8.809], [8.546, 9.056, 5.643], [5.344, 8.13, 10.222], [4.771, 2.083, 7.539], [7.656, 3.997, 5.948], [1.262, 4.539, 10.012], [1.164, 9.407, 5.805], [3.706, 4.853, 8.139], [9.131, 0.048, 6.046], [4.728, 4.842, 9.434], [3.899, 6.18, 7.203], [8.043, 3.561, 10.409], [9.299, 10.493, 7.675], [10.271, 0.171, 17.478], [6.772, 8.439, 10.874], [3.644, 4.748, 11.924], [9.624, 7.906, 7.762], [10.036, 10.122, 11.313], [2.652, 6.706, 13.449], [5.622, 1.276, 17.692], [4.652, 9.607, 10.424], [0.422, 7.996, 5.396], [2.464, 0.567, 10.406], [6.955, 2.92, 12.864], [4.835, 5.373, 10.997], [3.931, 3.467, 7.307], [6.352, 2.299, 7.407], [4.395, 0.877, 6.496], [0.125, 0.099, 5.339], [2.744, 9.601, 5.546], [6.35, 5.142, 11.533], [9.72, 8.078, 13.45], [9.46, 7.758, 6.126], [8.294, 7.89, 12.713], [7.792, 2.586, 6.753], [8.871, 6.288, 5.906], [8.933, 4.744, 12.518], [1.156, 4.456, 13.184], [10.406, 6.654, 13.473], [8.246, 1.367, 5.763], [7.398, 9.148, 12.19], [8.867, 2.793, 7.964], [0.194, 1.069, 11.435], [2.251, 5.004, 8.838], [7.91, 5.144, 8.288], [2.246, 5.53, 12.509], [3.472, 9.816, 8.318], [10.351, 9.414, 9.84], [3.394, 2.611, 19.373], [9.922, 9.3, 21.243], [2.919, 9.381, 24.854], [4.251, 2.13, 17.611], [10.594, 10.353, 19.1], [9.77, 1.739, 17.624], [7.149, 5.799, 20.809], [8.162, 5.882, 24.856], [4.678, 9.354, 21.183], [4.8, 4.446, 19.14], [3.234, 7.63, 23.037], [10.977, 9.385, 24.804], [10.973, 5.89, 24.811], [9.699, 4.239, 19.225], [3.784, 6.166, 17.357], [7.014, 0.633, 24.425], [5.764, 4.14, 22.844], [9.606, 5.886, 23.334], [7.196, 9.334, 21.043], [6.094, 7.66, 20.751], [5.764, 0.633, 22.839], [8.49, 4.135, 23.041], [8.702, 6.017, 19.477], [8.489, 0.634, 23.04], [4.561, 5.957, 21.205], [5.72, 5.893, 24.802], [9.845, 5.899, 21.22], [1.93, 2.488, 20.929], [7.018, 4.134, 24.428], [6.362, 0.708, 20.788], [8.488, 7.634, 23.043], [5.913, 4.198, 20.799], [3.237, 0.633, 23.037], [11.016, 0.634, 22.85], [10.976, 2.384, 24.805], [8.163, 9.384, 24.856], [3.234, 4.136, 23.031], [4.352, 9.382, 23.32], [5.721, 9.385, 24.794], [11.448, 0.678, 20.752], [3.451, 9.394, 19.626], [1.771, 0.632, 24.432], [11.015, 4.136, 22.852], [7.014, 7.634, 24.429], [1.84, 5.892, 20.941], [1.772, 4.133, 24.432], [2.165, 4.217, 19.105], [1.769, 7.631, 24.435], [7.456, 7.685, 19.15], [2.918, 5.879, 24.855], [8.093, 0.646, 19.742], [2.919, 2.386, 24.848], [7.428, 5.272, 17.996], [4.661, 2.402, 21.03], [8.605, 2.462, 19.055], [4.354, 5.884, 23.323], [9.604, 9.384, 23.333], [5.721, 2.385, 24.793], [11.186, 4.115, 20.679], [8.163, 2.384, 24.852], [6.87, 2.272, 18.018], [2.295, 7.753, 19.216], [9.606, 2.384, 23.331], [11.329, 7.687, 20.756], [4.353, 2.386, 23.318], [7.198, 2.71, 20.705], [10.024, 7.526, 19.201], [11.016, 7.631, 22.85], [9.944, 2.288, 20.971], [3.29, 5.954, 19.506], [8.741, 9.259, 19.53], [5.763, 7.632, 22.841], [5.338, 0.303, 19.066], [2.615, 0.694, 19.356], [5.929, 0.32, 16.443], [2.014, 9.404, 21.078], [8.36, 0.586, 15.04], [4.488, 2.942, 13.978], [3.331, 9.28, 13.108], [0.633, 1.987, 14.787], [5.757, 5.198, 15.812], [7.513, 9.58, 15.535], [8.839, 9.747, 17.468], [9.088, 6.832, 10.372], [11.752, 7.115, 16.033], [4.845, 7.592, 19.15], [5.733, 6.185, 17.349], [9.38, 8.61, 14.922], [7.706, 3.241, 15.432]]}, "run_times": ["melt and quench of 2 cells with the learned potential PET-MAD, 64 runs (161 atoms): 2,244 to 7,553 s each on 4 vCPUs (AMD EPYC, Intel Xeon).", "r²SCAN relaxation, 122 runs (161 atoms): 326 to 2,683 s each on 16 vCPUs (AMD EPYC, Intel Xeon).", "HSE06 single point, 2 runs (161 atoms): 611 to 837 s each on 16 vCPUs (AMD EPYC)."]}